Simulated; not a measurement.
{"formula": "LaPt2Sn2", "space_group": "P2_1/m", "property": "relaxed structure and formation energy", "method": {"name": "r²SCAN", "program": "our DFT code", "known_error": "On alloys and other crystals with few anions or none in our tests, it missed measured formation enthalpies by 0.05 eV per atom and volumes by 1.5% on average. Its competing phases and elements may have used any of our builds. Put on one zero, their energies agreed within 0.13 meV per atom in nine of ten, but about one magnetic run in fifty ended in another state."}, "notes": ["A learned potential took the relaxation's first steps, and DFT finished it. No distortion of lower symmetry was looked for, except any that an order of spins or orbitals brings, so the crystal may be unstable against one.", "The values with spin–orbit coupling rest on a further run, with no atom moved. All the others leave it out. In our tests on six compounds, our DFT code and VASP differed by 0.01 eV per atom on average in the coupling's effect on the formation energy.", "The hull is built from a list of measured and predicted phases of these elements, in the same method. Most of those were relaxed by a learned potential and then loosely by DFT, which in a few left the potential's cell as it was.", "In our tests the cohesive energies of 22 transition metals missed by 0.4 eV per atom on average, and a compound carries its elements' errors in proportion.", "The states at the Fermi level are averaged over about 0.1 eV.", "A label such as Pt1 counts that element's sites, in the structure's order.", "The formation energy is relative to double hcp La, fcc Pt and grey Sn.", "r²SCAN puts grey tin, the reference for Sn, about 0.1 eV per atom too far below white tin, the metal (against the real difference in Mehl et al., arXiv:2010.07168). So a metal's formation energy can be about 0.1 eV too high for each Sn atom, as our fit to measured intermetallics also finds, with a wide scatter. That changes its energy above the hull only where elemental Sn is a competing phase."], "structure": {"cell": {"a": 4.699, "b": 4.646, "c": 10.449, "beta": 92.12}, "sites": [["La", "2e", 0.2315, 0.25, 0.2444], ["Pt", "2e", 0.2601, 0.25, 0.6268], ["Pt", "2e", 0.812, 0.25, 0.0039], ["Sn", "2e", 0.3002, 0.25, 0.8785], ["Sn", "2e", 0.7502, 0.25, 0.5004]], "relaxed_in": "r²SCAN", "before_relaxation": {"source": "a calculated one from the Alexandria database", "space_group": "P2_1/m", "cell": {"a": 4.752, "b": 4.646, "c": 10.509, "beta": 92.09}, "sites": [["La", "2e", 0.2299, 0.25, 0.2424], ["Pt", "2e", 0.2594, 0.25, 0.6278], ["Pt", "2e", 0.8102, 0.25, 0.0008], ["Sn", "2e", 0.3009, 0.25, 0.8779], ["Sn", "2e", 0.7498, 0.25, 0.5027]]}}, "values": {"formation_energy_eV_per_atom": -0.988, "energy_above_hull_meV_per_atom": 0, "cohesive_energy_eV_per_atom": 5.35, "band_gap_eV": 0.0, "states_at_fermi_level_per_eV_per_atom": 0.49, "unenhanced_sommerfeld_coefficient_mJ_per_K2_per_mol_of_atoms": 1.16, "density_g_per_cm3": 11.17, "volume_Å3_per_atom": 22.79, "magnetic_order": "none", "formation_energy_with_spin_orbit_eV_per_atom": -0.965, "band_gap_with_spin_orbit_eV": 0.0, "states_at_fermi_level_with_spin_orbit_per_eV_per_atom": 0.47, "dimensions_of_bonding": 3, "is_polar": false, "nearest_neighbours_Å": {"Pt–Sn": 2.63, "La–Pt": 3.14}, "neighbours": {"La": "8 Pt at 3.14 to 3.78 Å and 8 Sn at 3.48 to 3.61 Å [1 more Sn at 3.85 Å]", "Pt1": "5 Sn at 2.63 to 2.70 Å and 4 La (2 at 3.56 and 2 at 3.57 Å)", "Pt2": "4 Sn (1 at 2.68, 2 at 2.69 and 1 at 2.70 Å), 2 Pt at 2.92 Å and 4 La (1 at 3.14, 2 at 3.48 and 1 at 3.78 Å) [2 more Pt at 3.74 Å]", "Sn1": "5 Pt at 2.63 to 2.70 Å and 4 La (2 at 3.48 and 2 at 3.61 Å) [1 more La at 3.85 Å]", "Sn2": "4 Pt (2 at 2.68, 1 at 2.69 and 1 at 2.70 Å), 4 Sn (2 at 3.30 and 2 at 3.31 Å) and 4 La (2 at 3.54, 1 at 3.55 and 1 at 3.57 Å)"}, "lowest_mixture_of_other_formulas": [{"formula": "La3Pt4Sn6", "space_group": "P2_1/m", "share_of_atoms": 0.619, "formation_energy_eV_per_atom": -0.992, "structure_is_by_analogy": true}, {"formula": "La3Pt8Sn3", "space_group": "C2/m", "share_of_atoms": 0.267, "formation_energy_eV_per_atom": -1.008, "structure_is_by_analogy": true}, {"formula": "PtSn", "space_group": "P6_3/mmc", "share_of_atoms": 0.114, "formation_energy_eV_per_atom": -0.607, "structure_is_from": "the Materials Project"}], "energy_above_that_mixture_meV_per_atom": -36}, "notes_on_the_results": {"notes": ["Another structure of this formula, one built by analogy with a form of LaPt₂Ge₂, in space group P2_1/c, lies 3 meV per atom below the crystal, which counts as a tie, and has nearly the same volume.", "No lower state came from starting with parallel or opposed spins."]}, "run_times": {"relaxation_and_ground_state": ["The learned potential PET-MAD, first guess at the structure, which DFT may not use (10 atoms): 14 s on 4 vCPUs (AMD EPYC).", "Our DFT code, r²SCAN single point, 3 runs (10 atoms): from 12 s (144 k-points, light settings) to 17 s (50 k-points, spin-polarised) on 4 vCPUs (AMD EPYC), summing to 44 s.", "Our DFT code, r²SCAN single point, 9 runs: from 10 s (10 atoms, 144 k-points, spin-polarised, light settings) to 31 s (20 atoms, 72 k-points, spin-polarised, light settings) on 16 vCPUs (AMD EPYC), summing to 2.6 min.", "Our DFT code, r²SCAN relaxation (10 atoms, 160 k-points, 6 steps): 18 s on 16 vCPUs (AMD EPYC).", "Our DFT code, r²SCAN single point with band energies (10 atoms, 196 k-points, bands at 283 k-points): 16 s on 16 vCPUs (AMD EPYC).", "Our DFT code, r²SCAN single point with density of states (10 atoms, 96 k-points, 768-point k-mesh for the density of states): 10 s on 16 vCPUs (AMD EPYC).", "Our DFT code, r²SCAN+SOC single point with density of states (10 atoms, 96 k-points, 768-point k-mesh for the density of states): 53 s on 16 vCPUs (AMD EPYC).", "Together these used 71 vCPU-minutes."]}}